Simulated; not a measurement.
{"formula": "Y3Cu4Ge4", "space_group": "Immm", "property": "plasma frequency and Fermi velocity", "method": {"name": "r²SCAN", "program": "The DFT code and BoltzTraP2 26.3.1", "known_error": "In our tests on 28 metals, its plasma frequencies missed the measured ones by 13% in the median and were mostly too high, most of all in the magnets Fe and FeSn, at 1.7 and 2.6 times the measured."}, "notes": ["BoltzTraP2 interpolated the bands from 1235 irreducible k-points. The sums over the Fermi surface are at 300 K, without spin–orbit coupling. The plasma frequency is Drude's, unscreened. All electrons are taken to have one mean free path λ, which isn't calculated. Correlations that make electrons heavier are left out.", "The remaining notes are on the crystal's structure and ground state.", "A crystal with this formula and space group has been made, but this one began from another, predicted structure, and needn't have the same arrangement of atoms."], "structure": {"cell": {"a": 4.017, "b": 4.087, "c": 24.267}, "sites": [["Y", "2a", 0, 0, 0], ["Y", "4j", 0.5, 0, 0.3503], ["Cu", "4i", 0, 0, 0.2508], ["Cu", "4j", 0.5, 0, 0.096], ["Ge", "4i", 0, 0, 0.4489], ["Ge", "4j", 0.5, 0, 0.1926]], "relaxed_in": "r²SCAN", "starting_structure": "a calculated one from the Alexandria database"}, "values": {"plasma_frequency_eV": 3.6, "rms_fermi_velocity_1e5_m_per_s": 4.78, "resistivity_times_mean_free_path_1e-16_ohm_m2": 19.5, "lowest_plasma_frequency_eV": 2.86, "highest_plasma_frequency_eV": 3.93, "resistivity_times_mean_free_path_along_best_axis_1e-16_ohm_m2": 16.7, "resistivity_times_mean_free_path_along_worst_axis_1e-16_ohm_m2": 28.6}, "ground_state": {"method": "r²SCAN", "program": "dft", "energy_above_hull_meV_per_atom": 26, "magnetic_order": "none"}, "notes_on_the_results": {"notes": ["The plasma frequency is 3.93 eV along b, 3.90 along a and 2.86 along c, with a root mean square of 3.60. On their own k-mesh, these sums have 0.39 states per eV and atom at the Fermi level.", "The resistivity times λ is 16.7 × 10⁻¹⁶ Ω m² along a, 16.9 along b and 28.6 along c, with a harmonic mean of 19.5.", "The remaining notes are on the crystal's structure and ground state.", "The crystal lies 26 meV per atom above another structure of this formula, one from the Materials Project in space group Immm too but with its atoms arranged differently."]}, "run_times": {"this_property": ["r²SCAN single point with band energies, 8 runs (11 atoms, 240 k-points): from 11 s (bands at 86 k-points) to 59 s (bands at 507 k-points) on 16 vCPUs (Intel Xeon), summing to 3.7 min.", "BoltzTraP2, band interpolation and Boltzmann transport, 4 runs (11 atoms, 6 bands): from 6 s (507 irreducible k-points) to 11 s (1,235 irreducible k-points) on 4 vCPUs (Intel Xeon), summing to 36 s.", "Together these used 62 vCPU-minutes."]}}